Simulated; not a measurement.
{"material": "amorphous Si₄₂Al₃₄Mg₂₄ oxide", "nominal_atomic_percent": {"Al": 13.13, "Mg": 9.27, "O": 61.39, "Si": 16.22}, "how_its_cells_were_made": "The learned potential PET-MAD-S 1.6 cooled 6 melts of about 99 atoms (starting temperature 3800 to 4400 K) at 83 to 97 K/ps, with its pressure corrected to DFT's, to 45% of their starting temperature, and then to 300 K in a few ps. VASP, in r²SCAN+rVV10 without spin, then relaxed each glass's atoms and volume at 0 K. Springs kept the hot anions from pairing. So fast a quench leaves more disorder than a real glass has, and the composition may really crystallise or unmix.", "cell": "Number 2 of 6. One cell's values scatter about the glass's.", "atoms_in_the_cell": {"Al": 12, "Mg": 9, "O": 59, "Si": 16}, "structure": {"method": "A learned potential's quench, last relaxed in r²SCAN+rVV10 by our DFT code.", "cubic_cell_side_angstrom": 10.611, "positions_angstrom": {"Al": [[6.94, 0.48, 1.31], [7.08, 3.03, 7.2], [8.97, 9.03, 5.13], [9.8, 10.6, 7.09], [1.38, 6.24, 3.44], [8.15, 0.76, 9.18], [1.33, 9.13, 6.82], [4.08, 10.13, 6.94], [7.91, 8.25, 7.87], [5.85, 9.38, 9.41], [1.66, 0.64, 1.37], [5.88, 8.4, 5.44]], "Mg": [[5.09, 8.54, 1.99], [0.02, 4.02, 4.23], [6.14, 6.29, 10.31], [2.85, 6.84, 8.2], [6.45, 2.74, 10.58], [1.92, 1.04, 8.75], [0.92, 4.49, 9.61], [4.6, 3.57, 4.62], [9.63, 2.27, 1.49]], "O": [[5.47, 4.37, 0.04], [8.12, 2.74, 5.82], [8.94, 6.49, 1.58], [3.53, 3.15, 2.35], [1.85, 5.13, 7.86], [5.52, 9.84, 7.8], [8.1, 5.49, 9.95], [8.9, 6.82, 7.82], [7.19, 4.74, 7.58], [5.07, 5.15, 3.78], [8.51, 9.92, 8.13], [10.19, 5.91, 3.84], [0.86, 10.6, 7.61], [9.53, 0.65, 10.34], [4.22, 6.05, 9.28], [1.12, 7.25, 1.97], [7.54, 5.94, 3.61], [3.99, 3.34, 8.76], [5.2, 1.57, 1.03], [8.23, 9.89, 1.61], [2.66, 7.37, 4.02], [7.52, 8.45, 6.07], [9.62, 2.43, 3.66], [10.27, 8.74, 0.22], [8.99, 8.22, 3.65], [1.62, 5.14, 5.02], [2.06, 7.85, 10.17], [5.8, 10.25, 2.57], [3.08, 0.49, 2.32], [0.46, 3.35, 6.32], [9.18, 0.28, 5.37], [5.35, 10.14, 5.25], [3.01, 9.18, 8.29], [3.5, 1.16, 7.45], [5.7, 7.79, 3.82], [2.21, 10.56, 10.4], [5.79, 6.75, 1.6], [9.44, 1.62, 7.76], [1.42, 4.63, 2.57], [7.3, 1.05, 3.98], [3.14, 3.5, 6.2], [10.26, 8.93, 6.29], [5.46, 2.78, 6.48], [1.91, 7.46, 6.6], [2.67, 4.4, 0.14], [0.12, 0.11, 1.9], [7.15, 2.2, 8.75], [9.7, 4.3, 8.31], [2.78, 9.55, 5.74], [0.08, 6.22, 10.3], [1.33, 2.36, 1.17], [4.46, 7.65, 6.18], [6.74, 7.89, 9.18], [4.45, 9.03, 10.57], [7.73, 2.04, 1.22], [6.79, 0.01, 10.18], [1.0, 2.7, 8.8], [4.84, 1.71, 3.8], [9.94, 4.03, 0.61]], "Si": [[0.7, 7.54, 0.48], [5.99, 6.28, 3.18], [4.19, 1.65, 2.25], [4.1, 4.56, 9.86], [5.84, 0.42, 4.0], [2.96, 9.19, 9.92], [8.61, 1.71, 4.69], [4.07, 2.67, 7.29], [10.39, 2.91, 7.77], [3.02, 7.89, 5.46], [8.45, 5.38, 8.31], [1.77, 4.43, 6.42], [9.36, 5.48, 0.41], [8.92, 6.68, 3.2], [2.2, 3.67, 1.59], [9.62, 10.09, 0.88]]}}, "density": {"method": "The volume that VASP's r²SCAN+rVV10 gave after the learned potential's quench.", "known_error": "It was 4% from the measured density (root mean square) in 45 oxide glasses and dense films.", "g_per_cm3": 2.69}, "thermal_conductivity": {"method": "Calculated by the harmonic theory of Allen and Feldman, in r²SCAN+rVV10 without spin, by our plane-wave PAW DFT code. That relaxed the cell's atoms again at its volume, to 0.003 eV/Å, and found its force constants by perturbation theory, at 500 eV and Γ. They were interpolated to 4×4×4 wavevectors, with the long-ranged forces of the Born charges. A mode's diffusivity sums its couplings to the others by the heat flux, and we gave that sum's delta function a Gaussian's standard deviation of 1.5 meV, which is four spacings of the lower half of the modes. The modes have Bose–Einstein statistics, and the structure is frozen at every temperature. Anharmonicity, the long free paths of sound waves, any electrons' heat and a film's interfaces are left out.", "known_error": "It usually reads low, and it failed its check on films. For about 55 bulk oxide glasses at room temperature, it gave a median 0.8 of the measured value, and 0.65 to 1.1 for eight in ten. About a quarter of those were measured as diffusivities, which we multiplied by our own heat capacities. For 19 oxide and nitride films the median was 0.8 too, but that range was 0.5 to 1.6, and it predicted the changes between one laboratory's films no better than assuming none. In–Zn and In–Ga–Zn oxides read 0.45 to 0.75, and no oxide of Hf or Zr could be checked. Other temperatures are nearly unchecked, and the cold values can be much lower still, as Si₃N₄'s was at 100 K.", "at_300_k_w_per_m_k": 1.06, "along_x_y_and_z_at_300_k_w_per_m_k": [1.09, 1.12, 0.953], "by_temperature_w_per_m_k": {"100 K": 0.477, "150 K": 0.7, "200 K": 0.859, "250 K": 0.973, "300 K": 1.06, "400 K": 1.16, "500 K": 1.23, "600 K": 1.27}}, "dielectric_response": {"method": "Perturbation theory in r²SCAN+rVV10 by our DFT code, on a shifted 2×2×2 mesh, with the ions' part from the harmonic modes at Γ. One soft mode can dominate that part in a cell.", "known_error": "These weren't themselves checked against measurements. In 356 oxide cells both constants were a median 2% above those of a method in VASP, whose static constant erred by about 25% against measured oxides. That one was 1.6 to 1.8 times too high for five of nine films with much La or Zr, and only 0.4 to 0.6 of the four highest measured constants, those of Nb₂O₅, SrTa₂O₆, LaLuO₃ and a bismuth borate.", "electronic_dielectric_constant": 2.49, "static_dielectric_constant": 7.65, "mean_born_charges_e": {"Al": 2.7, "Mg": 2.05, "O": -1.7, "Si": 3.09}}, "run_times": ["r²SCAN+rVV10 relaxation, perturbation theory with a field and Allen–Feldman sums in our DFT code (96 atoms): 448 s on 16 vCPUs (AMD EPYC)."]}